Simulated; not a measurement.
{"formula": "C2H10AlB5N2O10", "space_group": "Pc", "property": "surface energy and band edges", "of": {"face": "(0 1 1)", "terminations": ["H (out of OH), with 2 H at 0.34 Å beneath it as cut", "O, with Al at 0.13 Å, O (out of OH) at 0.27 Å and B at 0.60 Å beneath it as cut"]}, "method": {"name": "r²SCAN+rVV10 on a slab", "program": "dft"}, "notes": ["The cut isn't flat, but goes round some atoms.", "The cut breaks 2.3 Al–O (1.72 to 1.74 Å) bonds per nm², besides 5.8 H···O (1.71 to 2.10 Å) hydrogen bonds, for the two new faces together.", "The slab's two sides differ, so its energy and stress are their means, and any pair of numbers is in the order of the terminations.", "The slab is bare and stoichiometric. A learned potential (PET-OMat) chose its cut.", "The remaining notes are on the crystal's structure and ground state.", "The gap in r²SCAN+rVV10 is typically 20 to 30% too narrow, by our tests."], "caution": "Some of these results are doubtful; see the notes after them.", "structure": {"cell": {"a": 6.657, "b": 7.963, "c": 10.382, "beta": 98.04}, "sites": [["N", "2a", 0, 0.1068, 0], ["N", "2a", 0.0525, 0.3129, 0.6808], ["H", "2a", 0.0783, 0.0692, 0.7558], ["H", "2a", 0.0804, 0.4362, 0.7072], ["H", "2a", 0.1519, 0.1141, 0.043], ["H", "2a", 0.1384, 0.2826, 0.6074], ["H", "2a", 0.2591, 0.2128, 0.8336], ["H", "2a", 0.8017, 0.2205, 0.8511], ["H", "2a", 0.9085, 0.1346, 0.0718], ["H", "2a", 0.8992, 0.3048, 0.6435], ["H", "2a", 0.9636, -0.012, 0.9663], ["H", "2a", 0.9856, 0.3561, 0.9359], ["Al", "2a", 0.5016, 0.1953, 0.4801], ["B", "2a", 0.105, 0.262, 0.3686], ["B", "2a", 0.3682, 0.3158, 0.2167], ["B", "2a", 0.5589, 0.12, 0.0944], ["B", "2a", 0.5964, 0.4566, 0.6666], ["B", "2a", 0.7413, 0.2931, 0.2765], ["C", "2a", 0.0998, 0.1976, 0.7926], ["C", "2a", 0.9604, 0.2311, 0.8937], ["O", "2a", 0.169, 0.3202, 0.2572], ["O", "2a", 0.2377, 0.2118, 0.474], ["O", "2a", 0.3749, 0.1781, 0.1217], ["O", "2a", 0.406, 0.4765, 0.1585], ["O", "2a", 0.5387, 0.2799, 0.3271], ["O", "2a", 0.5712, -0.013, 0.4945], ["O", "2a", 0.6296, 0.3056, 0.6107], ["O", "2a", 0.7355, 0.1729, 0.1679], ["O", "2a", 0.7615, 0.4629, 0.2321], ["O", "2a", 0.9022, 0.2482, 0.3795]], "relaxed_in": "r²SCAN+rVV10", "starting_structure": "a measured one from the Crystallography Open Database", "slab": {"atoms": 180, "thickness_A": 18.9, "surface_cell": {"a": 6.66, "b": 13.08, "gamma": 83.6}}}, "values": {"mean_surface_energy_J_per_m2": null, "ionisation_energy_eV": null, "electron_affinity_eV": null}, "ground_state": {"method": "r²SCAN+rVV10", "program": "dft", "energy_above_hull_meV_per_atom": 46, "magnetic_order": "none"}, "notes_on_the_results": {"notes": ["As cut, the slab has an electric field inside, from a polar cut or from charge that passes between its sides, and it wasn't relaxed. Another termination of this face needn't have one. Such a field tilts a slab's levels, and makes its energy depend on its thickness. So its figures are unreliable, and none is given as a value."], "on_the_method": {"known_error": "None applies, since it gives no value."}}, "run_times": {"this_property": ["The learned potential PET-OMat, first guess at the structure, which DFT may not use (60 atoms): 20 s on 4 vCPUs (AMD EPYC).", "The learned potential PET-OMat, screening and relaxations of candidate slabs, 6 runs: from 7.3 min (at most 128 atoms, 1 face) to 20 min (at most 200 atoms, 7 faces) on 16 vCPUs, summing to 69 min.", "r²SCAN+rVV10 single point, 15 runs: from 17 s (60 atoms, 30 k-points) to 2.0 min (180 atoms, 8 k-points, cell with vacuum) on 16 vCPUs (Intel Xeon), summing to 12 min.", "r²SCAN+rVV10 relaxation in a fixed cell, 4 runs (6 k-points, cell with vacuum): from 78 s (120 atoms, 13 steps) to 2.1 min (180 atoms, 8 steps) on 16 vCPUs (Intel Xeon), summing to 7.0 min.", "r²SCAN+rVV10 single point with band energies, 4 runs: from 10 s (60 atoms, 12 k-points, bands at 1 k-point) to 3.3 min (180 atoms, 6 k-points, bands at 14 k-points, cell with vacuum) on 16 vCPUs (Intel Xeon), summing to 6.5 min.", "HSE06 single point, 3 runs: from 39 s (60 atoms, 12 k-points) to 2.0 min (120 atoms, 4 k-points, cell with vacuum) on 16 vCPUs (Intel Xeon), summing to 4.0 min.", "Together these used 26 vCPU-hours.", "These runs were for 5 cuts of its faces together."]}}